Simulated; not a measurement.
{"formula": "Ba3Fe2RhO9", "space_group": "P6_3mc", "property": "magnetic ground state among collinear orders", "method": {"name": "r²SCAN+U (U = 2.5 eV on Fe)", "program": "dft", "known_error": "On oxides and halides with a U in our tests, it told rightly whether a magnet has a net moment or is an antiferromagnet in 158 of 184, missed measured ordered moments by 0.3 μB on average, and gave an order to 10 of 11 that really have none. Its competing phases and elements may have used any of our builds. Put on one zero, their energies agreed within 0.13 meV per atom in nine of ten, but about one magnetic run in fifty ended in another state."}, "notes": ["The moments are spins alone, and a site's is that within a sphere whose radius is about 0.4 of its atom's shortest bond. That holds only a third to three quarters of a 4d or 5d ion's spin.", "A label such as Fe1 counts that element's sites, in the structure's order."], "caution": "Some of these results are doubtful; see the notes after them.", "values": {"magnetic_order": "ferrimagnetic", "kind_of_order_is_decided_in_this_method": false, "net_moment_μB_per_formula_unit": 3.0, "magnetisation_T": 0.17, "site_moments_μB": {"Fe1": 3.85, "Fe2": -3.71, "Rh": 1.17, "O1": 0.29, "O2": 0.04, "O3": 0.1}, "list_of_orders": [{"order": "spins opposed in all of the Fe2–Rh pairs at 2.67 Å, none of the Fe1–Fe2 pairs at 3.91 Å and none of the Fe1–Rh pairs at 3.98 Å (0.9 μB on Rh)", "energy_meV_per_magnetic_atom": -30}, {"order": "spins opposed in all of the Fe2–Rh pairs at 2.67 Å, 1/3 of the Fe1–Fe2 pairs at 3.91 Å and 1/3 of the Fe1–Rh pairs at 3.98 Å (0.9 μB on Rh)", "energy_meV_per_magnetic_atom": -27}, {"order": "spins opposed in all of the Fe2–Rh pairs at 2.67 Å, half of the Fe1–Fe2 pairs at 3.91 Å and half of the Fe1–Rh pairs at 3.98 Å (0.9 μB on Rh)", "energy_meV_per_magnetic_atom": -26}, {"order": "the ground state's order (spins opposed in all of the Fe2–Rh pairs at 2.67 Å, all of the Fe1–Fe2 pairs at 3.91 Å and none of the Fe1–Rh pairs at 3.98 Å)", "energy_meV_per_magnetic_atom": -25}, {"order": "Fe opposed to Rh (spins opposed in all of the Fe2–Rh pairs at 2.67 Å, none of the Fe1–Fe2 pairs at 3.91 Å and all of the Fe1–Rh pairs at 3.98 Å) (0.8 μB on Rh)", "energy_meV_per_magnetic_atom": -23}, {"order": "parallel spins (0.8 μB on Rh)", "energy_meV_per_magnetic_atom": 0}, {"order": "spins opposed in all of the Fe2–Rh pairs at 2.67 Å, all of the Fe1–Fe2 pairs at 3.91 Å and all of the Fe1–Rh pairs at 3.98 Å (0.9 μB on Rh)", "energy_meV_per_magnetic_atom": 0.4}]}, "structure": {"cell": {"a": 5.74, "c": 14.092}, "sites": [["Ba", "2a", 0, 0, 0], ["Ba", "2b", "1/3", "2/3", 0.1585], ["Ba", "2b", "1/3", "2/3", 0.8415], ["Fe", "2a", 0, 0, 0.2418], ["Fe", "2b", "1/3", "2/3", 0.6036], ["Rh", "2b", "1/3", "2/3", 0.4082], ["O", "6c", 0.1704, 0.8296, 0.3329], ["O", "6c", 0.166, 0.834, 0.6694], ["O", "6c", 0.4842, 0.5158, 0.4958]], "relaxed_in": "r²SCAN+U (U = 2.5 eV on Fe)", "starting_structure": "a guess, made by putting other elements into another crystal's structure, and relaxing or resizing it with learned potentials"}, "ground_state": {"method": "r²SCAN+U", "program": "dft", "energy_above_hull_meV_per_atom": 0}, "notes_on_the_results": {"notes": ["By their coarse meshes of k-points, the list's energies can be several meV off.", "The magnetic order is undecided, since the lowest states are too close to rank with confidence. One of them has a net moment of 2.0 μB per formula unit, and the values are for another. Spins are opposed in all of the Fe2–Rh pairs at 2.75 Å and in all of the Fe1–Fe2 pairs at 3.84 Å. The pairs that O bridges at over 140° are Fe–O–Fe at 3.84 Å (177°), all opposed; and Fe–O–Rh at 4.06 Å (176°), all parallel.", "This is the lowest state found from 34 collinear starts. The list's distances and energies, per Fe or Rh atom, are from rougher runs with fewer k-points, on the structure relaxed from parallel spins. With the two compared states relaxed and with the full k-points, this state lies 100 meV per Fe or Rh atom below parallel spins. The order that is lowest in the list ends 68 meV per Fe or Rh atom above this one. The list leaves out further states, from −26 up. In the list, the states at −30, −27, −26, −25, −23 and 0 are metals.", "This order ends lower than in the list, after a relaxation that shifts atoms by up to 0.10 Å.", "The electrons with a U may settle in several states, and this is the lowest that a search found in this cell.", "The crystal has moments on Rh, which has no U, and in our tests on such compounds the gap in r²SCAN+U was typically a third of HSE06's.", "The ground state leaves out spin–orbit coupling, which is strong on Rh, and can change or remove the moments, and with them the order and any gap."]}}